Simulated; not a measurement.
{"formula": "Sc1.25Zr3.75Sn3", "space_group": "P6_3/mcm", "property": "random alloy", "of": {"alloy": "(Sc1-xZrx)5Sn3", "x": 0.75}, "method": {"name": "r²SCAN on a special quasirandom cell of 64 atoms, at 0 K and without the entropy of mixing", "program": "The DFT code, and icet 4.0 for the arrangement", "known_error": "We have no test on such alloys, and in our tests on eight alloys of two metals, the mixing energy missed the measured or fitted one by 17 meV per atom on average, and by 48 in Cu–Au."}, "notes": ["Neither end member was found to have moments, and the cell was calculated without spin.", "Sc is spread evenly over 2 kinds of site, though real atoms may prefer one.", "r²SCAN puts grey tin, the reference for Sn, about 0.1 eV per atom too far below white tin, the metal (against the real difference in Mehl et al., arXiv:2010.07168). So a metal's formation energy can be about 0.1 eV too high for each Sn atom, as our fit to measured intermetallics also finds, with a wide scatter. That changes its energy above the hull only where elemental Sn is a competing phase."], "structure": {"cell": {"a": 8.498, "c": 5.85}, "sites": [[{"Sc": 0.25, "Zr": 0.75}, "4d", "1/3", "2/3", 0], [{"Sc": 0.25, "Zr": 0.75}, "6g", 0.2453, 0, 0.25], ["Sn", "6g", 0.6092, 0, 0.25]], "relaxed_in": "r²SCAN", "starting_structure": "one between the relaxed Sc5Sn3 and Zr5Sn3, both begun in the structure of Sc5Sn3, which is a measured one from the Crystallography Open Database"}, "values": {"mixing_energy_meV_per_atom": 9.1, "interaction_parameter_eV_per_shared_site": 0.077, "formation_energy_eV_per_atom": -0.654, "density_g_per_cm3": 6.85, "volume_Å3_per_atom": 22.86, "volume_above_vegards_law_percent": -0.3}, "ground_state": {"method": "r²SCAN", "program": "dft", "energy_above_hull_meV_per_atom": 9}, "notes_on_the_results": {"notes": ["The mixing energy takes the end members on the cell's own k-points, and would be 8.6 meV per atom with them on their usual meshes. In our tests on small cells of metals, the k-points left errors of up to 4 meV per atom in the mixing energy.", "The structure is the supercell's average, in Sc5Sn3's symmetry, and the atoms lie up to 0.07 Å from its sites. A learned potential took the relaxation's first steps, and DFT finished it.", "The formation energy is relative to ω-Zr (lower in r²SCAN than its usual form), hcp Sc (ferromagnetic in r²SCAN, unlike the real metal; the moments lower that metal by about 40 meV per Sc atom) and grey Sn."]}, "run_times": {"this_property": ["r²SCAN single point, 8 runs (16 atoms): from 13 s (150 k-points, light settings) to 85 s (150 k-points, spin-polarised, light settings) on 4 vCPUs, summing to 4.9 min.", "r²SCAN single point, 6 runs (16 atoms, spin-polarised): from 20 s to 67 s (both of those: 150 k-points, light settings) on 16 vCPUs, summing to 3.8 min.", "r²SCAN relaxation (16 atoms, 150 k-points, 5 steps): 12 s on 16 vCPUs (AMD EPYC).", "r²SCAN single point with band energies (16 atoms, 175 k-points, bands at 78 k-points): 9 s on 16 vCPUs (AMD EPYC).", "r²SCAN single point with density of states (16 atoms, 80 k-points, 640-point k-mesh for the density of states): 9 s on 16 vCPUs (Intel Xeon).", "r²SCAN+SOC single point with density of states (16 atoms, 80 k-points, 640-point k-mesh for the density of states): 28 s on 16 vCPUs (AMD EPYC).", "The learned potential PET-MAD, first guess at the structure, which DFT may not use (16 atoms): 9 s on 4 vCPUs (Intel Xeon).", "r²SCAN single point, 11 runs (16 atoms): from 12 s (96 k-points, light settings) to 1.8 min (96 k-points, spin-polarised, light settings) on 4 vCPUs (AMD EPYC), summing to 7.9 min.", "r²SCAN single point, 4 runs: from 25 s (16 atoms, 96 k-points, spin-polarised, light settings) to 2.8 min (64 atoms, 75 k-points) on 16 vCPUs (AMD EPYC), summing to 5.4 min.", "r²SCAN relaxation, 2 runs (5 steps): 12 s (16 atoms, 175 k-points) and 3.6 min (64 atoms, 36 k-points) on 16 vCPUs (AMD EPYC).", "r²SCAN single point with band energies (16 atoms, 175 k-points, bands at 78 k-points): 14 s on 16 vCPUs (AMD EPYC).", "The learned potential PET-MAD, relaxations of the shaken end members, with the choice of their supercell (64 atoms): 21 s on 4 vCPUs (Intel Xeon).", "icet and the learned potential PET-MAD, search for a special quasirandom structure, and its relaxation to start DFT from (64 atoms): 27 s on 4 vCPUs (Intel Xeon).", "Together these used 4.7 vCPU-hours.", "Of these, the runs added for a random alloy's supercell (methods run: r²SCAN, a learned potential) used 4.5 vCPU-hours.", "A calculation may also rest on runs that weren't added for it.", "Its runs, timed or not, include those on its pure end members."]}}